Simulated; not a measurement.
{"formula": "Sr3CaPa2P6", "space_group": "C2/m", "property": "band gap", "method": {"name": "HSE06, without phonons or spin–orbit coupling, but for the values that name the coupling", "program": "dft", "known_error": "In our three tests on gaps that end in an empty f level, HSE06 without spin–orbit coupling lay 0 to 1.1 eV above the measured optical gap."}, "notes": ["The change that spin–orbit coupling makes to the gap is from HSE06 made self-consistent with it.", "Coordinates of k are in the reciprocal axes of the conventional cell.", "The remaining notes are on the crystal's structure and ground state.", "Few compounds of Pa have been made, so a missing competing phase is likelier than usual."], "structure": {"cell": {"a": 7.214, "b": 12.493, "c": 7.317, "beta": 109.17}, "sites": [["Sr", "2a", 0, 0, 0], ["Sr", "4g", 0, 0.3378, 0], ["Ca", "2d", 0, 0.5, 0.5], ["Pa", "4h", 0, 0.1675, 0.5], ["P", "4i", 0.2204, 0, 0.7171], ["P", "8j", 0.249, 0.3238, 0.7175]], "relaxed_in": "r²SCAN+rVV10", "starting_structure": "a calculated one from the Alexandria database"}, "values": {"band_gap_eV": 1.47, "gap_type": "indirect", "valence_top_at": "Γ", "conduction_bottom_at": "zone-boundary point k = (0, 1, 0)", "least_direct_gap_eV": 1.62, "least_direct_gap_at": "zone-boundary point k = (0, 1, 0)", "band_gap_with_spin_orbit_eV": 1.45, "least_direct_gap_with_spin_orbit_eV": 1.59}, "ground_state": {"method": "r²SCAN+rVV10", "program": "dft", "energy_above_hull_meV_per_atom": 0, "band_gap_eV": 1.2, "band_gap_with_spin_orbit_eV": 1.17, "magnetic_order": "none"}, "run_times": {"this_property": ["HSE06 single point with band energies, 2 runs (12 atoms): 29 s (18 k-points, bands at 1 k-point) and 5.7 min (60 k-points, bands at 6 k-points) on 16 vCPUs.", "HSE06+SOC single point with band energies (12 atoms, 18 k-points, bands at 1 k-point): 4.4 min on 16 vCPUs (AMD EPYC).", "Together these used 2.8 vCPU-hours."]}}